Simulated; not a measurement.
{"material": "amorphous SiO₂/largely crystalline HfO₂ with an oxide layer of 50% Lu and 50% Sr", "family": "dipole layers between amorphous silica and largely crystalline hafnia", "design": {"dopant": "Sr", "codopant": "Lu", "share": 50}, "added_cations_1e14_per_cm2": {"Lu": 3.63, "Sr": 3.63}, "method": "Learned potentials made this structure. NEP89 quenched the two films, and PET-MAD relaxed them, and then, with every mass set to 25 u, melted the middle of the stack at 5000 K, held it at 3200 K for 4.5 ps, cooled it to 1400 K in 9 ps and then to 100 K, and relaxed it. r²SCAN at 500 eV (PAW, Γ point, dipole correction) then relaxed it for up to 12 steps, towards 0.12 eV/Å. Atoms tagged 0 stayed where the potentials put them, and those tagged 2 moved as one body. The undoped stacks' and crystalline oxides' values were calculated beforehand in the DFT code, with the same PAW files. A threshold shift is the vacuum step of a blank, which is the same stack with a layer of HfO₂, less this stack's.", "check_against_measurements": "This method missed its check: for six elements, differences between mean shifts were 0.32 V off, where 0.25 was allowed and predicting no change gives 0.44. That supports a large change's direction, and not its size. The other quantities are unchecked. No measured shift was compared for Lu. Measured with Sr alone, in other stacks: the most negative of five caps of unknown dose (Kirsch et al., Applied Physics Letters, 2008), whose shifts were 0.25 to 0.6 V in size (Sivasubramani et al., VLSI Symposium 2007).", "limits": "There is no silicon channel, gate metal or fixed charge, and the layer was put at the interface by hand. The potentials have no explicit long-range electrostatics. PET-MAD's energies favour large dipoles more than r²SCAN's do, so it probably exaggerates differences between layers. The slab's free faces can set its gap. The melt's height is fixed by an assumed volume for each oxide, which the added thickness mostly repeats.", "note": "This is one small glass. Its step scatters from glass to glass by 0.6 to 1.2 V, depending on the layer, so only the mean of many is a prediction. A state's shares are as the DFT code divides it among the atoms, and another division would give other shares.", "zero_of_the_shifts": "The blank only adds HfO₂ to HfO₂, which should shift nothing, yet its vacuum step lies 0.26 ± 0.05 V from that of the stack with no layer, for an unknown cause. So the zero of these shifts is unsure by about that much, and those from the blank were mostly more negative than the measured ones.", "threshold_shift_of_all_cells_V": {"mean": -0.801, "standard_error": 0.08, "cells": 128, "mean_from_the_stack_with_no_layer": -0.537}, "r2SCAN": {"vacuum_step_hafnia_less_silica_eV": -0.508, "slab_gap_eV": 4.126, "highest_filled_state_shares": {"Si": 0.0, "O": 0.95, "Hf": 0.05, "Lu": 0.0, "Sr": 0.0}, "lowest_empty_state_shares": {"Si": 0.02, "O": 0.56, "Hf": 0.17, "Lu": 0.17, "Sr": 0.08}, "threshold_shift_V": -0.888, "largest_force_left_eV_per_angstrom": 0.06, "dopants": {"Lu": {"effective_coordination_number": 5.16, "oxygen_bond_angstrom": 2.199, "share_of_its_oxygens_on_Si": 0.37, "share_of_its_oxygens_on_Hf": 0.68}, "Sr": {"effective_coordination_number": 5.98, "oxygen_bond_angstrom": 2.588, "share_of_its_oxygens_on_Si": 0.25, "share_of_its_oxygens_on_Hf": 0.79}}, "Si_O_Si_bridges": 44, "oxygens_on_one_Si": 8, "O_O_bonds": 0}, "structure_from_the_learned_potentials": {"cell_angstrom": [10.5, 10.5, 29.0], "elements": "Si O O Si O O O O O O O O O O Si O O O O Si O Si O Si O O O Si O O Si O Si Si O O O O O Si O O Si Si Si Si Si O O O O O O Si Si O O O Si Si Si Si O O O O O O Si Si O O O O Hf O O Hf Hf O O Hf O O O O O Hf Hf O O Hf Hf O O Hf O O O O O Hf O O O Hf Hf Hf O O Hf O O O Hf O O O O O O O O Hf O Hf Hf Hf Hf O O O O O O O O Hf Hf Hf Hf O O O O O O Lu Sr O Lu Lu O O Sr O Sr O O O Sr Lu", "tags": "100111110011010010000000101011011001100100010100000110010011110011111001221221222221111112221121211121212221121212221122112211212111221212221111111111111111111111", "positions_angstrom": [[5.851, 5.591, 9.877], [6.033, 1.217, 6.32], [3.886, 8.082, 8.636], [6.12, 2.31, 13.561], [1.09, 1.356, 11.887], [9.411, 5.479, 11.527], [9.881, 0.441, 10.079], [7.058, 4.652, 10.47], [4.447, 2.524, 8.046], [1.002, 2.716, 5.283], [3.313, 3.107, 12.263], [8.667, 3.3, 12.384], [8.086, 0.843, 8.006], [1.424, 8.015, 9.715], [3.244, 1.565, 8.576], [6.092, 9.52, 7.852], [1.127, 3.945, 11.323], [9.304, 9.105, 8.055], [6.905, 5.936, 6.048], [1.547, 9.244, 5.887], [5.449, 5.414, 8.299], [9.769, 4.477, 8.516], [0.288, 3.91, 7.415], [2.596, 6.413, 6.01], [7.644, 2.091, 14.274], [10.462, 9.365, 5.608], [7.853, 9.404, 10.096], [6.982, 0.121, 7.022], [5.737, 0.86, 13.046], [4.574, 5.026, 10.736], [2.14, 1.703, 5.898], [10.152, 3.036, 14.91], [4.416, 4.337, 12.21], [4.805, 9.402, 8.823], [7.857, 9.764, 5.954], [9.149, 3.527, 9.686], [2.957, 8.514, 11.908], [8.753, 5.523, 7.825], [1.642, 5.239, 5.412], [2.034, 2.585, 11.375], [5.622, 3.816, 6.147], [9.032, 7.354, 5.991], [8.516, 5.862, 6.261], [8.806, 3.277, 14.036], [4.952, 2.414, 6.496], [10.354, 0.266, 11.657], [9.152, 8.893, 6.419], [4.192, 6.049, 5.99], [2.104, 0.169, 5.346], [2.278, 7.878, 5.305], [9.487, 4.816, 5.4], [2.703, 2.065, 9.998], [0.393, 9.183, 11.827], [5.515, 5.344, 6.663], [2.284, 7.912, 8.387], [5.33, 9.448, 10.359], [2.138, 6.531, 7.565], [2.01, 1.713, 7.534], [8.788, 10.245, 9.088], [1.56, 8.176, 11.294], [0.47, 5.372, 10.965], [8.478, 4.196, 11.038], [3.814, 0.082, 8.414], [1.738, 9.137, 7.49], [0.302, 5.463, 9.383], [9.249, 0.357, 12.802], [6.342, 7.096, 10.223], [1.136, 6.615, 11.798], [6.652, 8.597, 10.845], [0.465, 4.179, 5.825], [3.65, 2.209, 5.548], [4.15, 5.494, 13.281], [7.055, 10.055, 23.651], [1.808, 3.044, 23.668], [4.334, 10.327, 18.596], [1.808, 10.049, 23.656], [4.251, 6.541, 23.717], [1.056, 8.275, 19.2], [5.68, 3.044, 22.177], [9.495, 3.048, 23.714], [7.055, 3.052, 23.644], [0.435, 10.05, 22.184], [9.497, 6.552, 23.708], [3.322, 4.54, 19.286], [3.397, 1.524, 19.322], [0.171, 10.143, 19.984], [0.665, 3.015, 19.991], [1.54, 6.48, 16.226], [6.674, 2.042, 16.517], [1.807, 6.552, 23.667], [4.251, 3.039, 23.712], [0.437, 3.051, 22.193], [4.475, 3.104, 18.654], [6.0, 3.931, 17.507], [9.82, 4.799, 21.899], [1.686, 2.849, 16.059], [1.844, 8.297, 21.704], [0.994, 1.454, 17.485], [5.856, 10.061, 20.072], [0.59, 4.357, 17.512], [7.092, 8.299, 21.699], [6.605, 8.266, 19.58], [9.818, 8.3, 21.893], [6.454, 0.154, 15.718], [1.847, 4.802, 21.711], [8.35, 8.3, 23.281], [3.099, 1.292, 23.29], [1.439, 4.901, 19.39], [2.097, 4.796, 15.38], [7.093, 4.807, 21.695], [1.423, 1.177, 19.412], [4.25, 10.042, 23.715], [6.011, 6.441, 20.012], [9.496, 10.05, 23.707], [8.346, 1.299, 23.278], [7.09, 1.3, 21.693], [8.935, 8.927, 15.163], [8.128, 8.773, 18.491], [9.819, 1.303, 21.894], [4.564, 1.293, 21.893], [4.642, 9.0, 14.289], [5.297, 2.558, 14.963], [4.569, 4.796, 21.902], [3.099, 8.291, 23.29], [5.94, 3.134, 20.078], [8.694, 7.732, 16.794], [8.347, 4.799, 23.282], [5.111, 8.421, 16.174], [5.681, 10.045, 22.182], [5.132, 8.447, 18.237], [3.456, 2.974, 16.885], [6.811, 7.415, 16.125], [1.843, 1.304, 21.705], [4.567, 8.293, 21.899], [1.994, 6.678, 18.193], [7.057, 6.551, 23.66], [3.917, 10.12, 16.648], [0.438, 6.55, 22.19], [5.686, 6.546, 22.187], [3.102, 4.793, 23.295], [9.239, 4.447, 16.669], [5.749, 1.302, 18.064], [2.507, 9.651, 19.082], [2.21, 1.35, 14.863], [8.403, 5.722, 17.938], [8.141, 4.521, 14.842], [9.957, 6.29, 15.855], [7.069, 4.785, 19.41], [4.667, 4.853, 15.658], [8.401, 2.641, 17.34], [4.177, 0.56, 14.742], [3.341, 7.457, 13.661], [7.076, 8.524, 12.394], [1.449, 7.793, 14.659], [8.085, 0.91, 19.547], [3.709, 7.041, 15.905], [0.656, 10.09, 15.677], [0.414, 6.536, 20.106], [5.836, 3.578, 12.622], [0.147, 8.422, 17.445], [9.664, 7.252, 13.503], [7.508, 10.075, 13.826]]}, "structure_after_r2SCAN": {"cell_angstrom": [10.5, 10.5, 29.0], "elements": "Si O O Si O O O O O O O O O O Si O O O O Si O Si O Si O O O Si O O Si O Si Si O O O O O Si O O Si Si Si Si Si O O O O O O Si Si O O O Si Si Si Si O O O O O O Si Si O O O O Hf O O Hf Hf O O Hf O O O O O Hf Hf O O Hf Hf O O Hf O O O O O Hf O O O Hf Hf Hf O O Hf O O O Hf O O O O O O O O Hf O Hf Hf Hf Hf O O O O O O O O Hf Hf Hf Hf O O O O O O Lu Sr O Lu Lu O O Sr O Sr O O O Sr Lu", "tags": "100111110011010010000000101011011001100100010100000110010011110011111001221221222221111112221121211121212221121212221122112211212111221212221111111111111111111111", "positions_angstrom": [[5.783, 5.534, 9.88], [6.033, 1.217, 6.32], [3.886, 8.082, 8.636], [5.788, 2.165, 13.434], [0.98, 1.267, 11.848], [9.299, 5.33, 11.522], [9.736, 0.477, 10.11], [6.971, 4.556, 10.416], [4.447, 2.524, 8.046], [1.002, 2.716, 5.283], [3.191, 3.001, 12.242], [8.487, 3.088, 12.245], [8.086, 0.843, 8.006], [1.351, 7.966, 9.665], [3.244, 1.565, 8.576], [6.092, 9.52, 7.852], [1.03, 3.869, 11.319], [9.304, 9.105, 8.055], [6.905, 5.936, 6.048], [1.547, 9.244, 5.887], [5.449, 5.414, 8.299], [9.769, 4.477, 8.516], [0.288, 3.91, 7.415], [2.596, 6.413, 6.01], [7.301, 1.933, 14.142], [10.462, 9.365, 5.608], [7.811, 9.314, 10.055], [6.982, 0.121, 7.022], [5.424, 0.724, 12.89], [4.47, 4.964, 10.678], [2.14, 1.703, 5.898], [9.782, 2.825, 14.822], [4.265, 4.258, 12.139], [4.805, 9.402, 8.823], [7.857, 9.764, 5.954], [9.105, 3.475, 9.609], [2.715, 8.541, 11.898], [8.753, 5.523, 7.825], [1.642, 5.239, 5.412], [1.918, 2.495, 11.352], [5.622, 3.816, 6.147], [9.032, 7.354, 5.991], [8.516, 5.862, 6.261], [8.489, 3.086, 13.896], [4.952, 2.414, 6.496], [10.198, 0.225, 11.676], [9.152, 8.893, 6.419], [4.192, 6.049, 5.99], [2.104, 0.169, 5.346], [2.278, 7.878, 5.305], [9.487, 4.816, 5.4], [2.639, 2.018, 9.985], [0.139, 9.116, 11.723], [5.515, 5.344, 6.663], [2.284, 7.912, 8.387], [5.309, 9.415, 10.361], [2.138, 6.531, 7.565], [2.01, 1.713, 7.534], [8.734, 10.22, 9.089], [1.354, 8.157, 11.242], [0.369, 5.296, 10.994], [8.38, 4.064, 10.963], [3.814, 0.082, 8.414], [1.738, 9.137, 7.49], [0.261, 5.444, 9.413], [9.126, 0.303, 12.854], [6.287, 7.026, 10.246], [0.989, 6.583, 11.79], [6.61, 8.533, 10.826], [0.465, 4.179, 5.825], [3.65, 2.209, 5.548], [3.9, 5.394, 13.194], [6.361, 9.786, 23.471], [1.113, 2.775, 23.489], [3.759, 10.11, 18.404], [1.113, 9.78, 23.476], [3.556, 6.272, 23.538], [0.523, 8.026, 19.121], [4.986, 2.775, 21.997], [8.8, 2.779, 23.535], [6.36, 2.782, 23.465], [-0.26, 9.78, 22.005], [8.802, 6.282, 23.528], [2.7, 4.268, 19.12], [2.812, 1.3, 19.14], [-0.427, 9.898, 19.818], [0.011, 2.751, 19.819], [1.082, 6.312, 16.129], [6.157, 1.868, 16.434], [1.113, 6.282, 23.487], [3.557, 2.77, 23.532], [-0.258, 2.782, 22.014], [3.89, 2.874, 18.502], [5.47, 3.724, 17.389], [9.126, 4.53, 21.719], [1.219, 2.642, 15.904], [1.149, 8.028, 21.525], [0.526, 1.25, 17.314], [5.209, 9.782, 19.91], [0.086, 4.131, 17.366], [6.397, 8.03, 21.52], [5.988, 8.005, 19.4], [9.124, 8.031, 21.713], [6.028, -0.018, 15.591], [1.152, 4.532, 21.532], [7.655, 8.03, 23.102], [2.405, 1.023, 23.11], [0.828, 4.641, 19.264], [1.639, 4.641, 15.268], [6.399, 4.538, 21.516], [0.844, 0.929, 19.262], [3.556, 9.772, 23.535], [5.396, 6.176, 19.808], [8.802, 9.78, 23.528], [7.652, 1.03, 23.099], [6.396, 1.031, 21.513], [8.527, 8.804, 15.109], [7.553, 8.565, 18.387], [9.125, 1.033, 21.715], [3.869, 1.023, 21.714], [4.219, 8.826, 14.127], [4.909, 2.406, 14.797], [3.874, 4.526, 21.722], [2.405, 8.022, 23.111], [5.335, 2.896, 19.918], [8.23, 7.56, 16.714], [7.652, 4.53, 23.102], [4.694, 8.266, 15.995], [4.987, 9.776, 22.002], [4.568, 8.234, 18.033], [3.02, 2.746, 16.678], [6.378, 7.242, 15.958], [1.149, 1.035, 21.525], [3.873, 8.024, 21.72], [1.471, 6.464, 18.11], [6.362, 6.281, 23.481], [3.434, 9.964, 16.436], [-0.257, 6.281, 22.01], [4.992, 6.276, 22.008], [2.408, 4.523, 23.115], [8.764, 4.284, 16.524], [5.228, 1.075, 17.942], [1.95, 9.429, 18.943], [1.781, 1.182, 14.684], [7.878, 5.529, 17.79], [7.825, 4.374, 14.622], [9.502, 6.132, 15.764], [6.516, 4.533, 19.247], [4.174, 4.673, 15.565], [7.883, 2.49, 17.207], [3.756, 0.393, 14.521], [2.893, 7.27, 13.572], [7.039, 8.447, 12.37], [0.987, 7.632, 14.563], [7.486, 0.64, 19.417], [3.257, 6.886, 15.773], [0.287, 9.878, 15.565], [-0.239, 6.272, 19.93], [5.671, 3.493, 12.538], [-0.353, 8.236, 17.357], [9.226, 7.128, 13.426], [7.27, 10.037, 13.799]]}, "run_times": ["melt and quench of 2 cells with the learned potential PET-MAD, 64 runs (162 atoms): 1,963 to 6,374 s each on 4 vCPUs (AMD EPYC, Intel Xeon).", "r²SCAN relaxation, 128 runs (162 atoms): 132 to 959 s each on 16 vCPUs (AMD EPYC, Intel Xeon).", "HSE06 single point, 4 runs (162 atoms): 443 to 1,154 s each on 16 vCPUs (AMD EPYC, Intel Xeon)."]}